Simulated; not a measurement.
{"formula": "La2RhPd2", "space_group": "Amm2", "property": "relaxed structure and formation energy", "method": {"name": "r²SCAN", "program": "dft", "known_error": "On alloys and other crystals with few anions or none in our tests, it missed measured formation enthalpies by 0.05 eV per atom and volumes by 1.5% on average. Its competing phases and elements may have used any of our builds. Put on one zero, their energies agreed within 0.13 meV per atom in nine of ten, but about one magnetic run in fifty ended in another state."}, "notes": ["A learned potential took the relaxation's first steps, and DFT finished it. No distortion of lower symmetry was looked for, except any that an order of spins or orbitals brings, so the crystal may be unstable against one.", "The hull is built from a list of measured and predicted phases of these elements, in the same method. Most of those were relaxed by a learned potential and then loosely by DFT, which in a few left the potential's cell as it was.", "In our tests the cohesive energies of 22 transition metals missed by 0.4 eV per atom on average, and a compound carries its elements' errors in proportion.", "The states at the Fermi level are averaged over about 0.1 eV.", "A label such as La1 counts that element's sites, in the structure's order.", "The formation energy is relative to double hcp La, fcc Rh and fcc Pd (ferromagnetic in r²SCAN, unlike the real metal; the moments lower that metal by about 10 meV per Pd atom).", "Our list of phases has no other structure of this formula, so none was compared."], "structure": {"cell": {"a": 3.875, "b": 3.963, "c": 14.803}, "sites": [["La", "2a", 0, 0, 0], ["La", "2a", 0, 0, 0.2486], ["Rh", "2b", 0.5, 0, 0.4542], ["Pd", "2b", 0.5, 0, 0.6381], ["Pd", "2b", 0.5, 0, 0.8269]], "relaxed_in": "r²SCAN", "before_relaxation": {"source": "a calculated one from the Alexandria database", "space_group": "Amm2", "cell": {"a": 3.889, "b": 3.998, "c": 14.854}, "sites": [["La", "2a", 0, 0, 0], ["La", "2a", 0, 0, 0.2489], ["Rh", "2b", 0.5, 0, 0.4515], ["Pd", "2b", 0.5, 0, 0.6366], ["Pd", "2b", 0.5, 0, 0.8253]]}}, "values": {"formation_energy_eV_per_atom": -0.776, "energy_above_hull_meV_per_atom": 69, "cohesive_energy_eV_per_atom": 5.08, "band_gap_eV": 0.0, "states_at_fermi_level_per_eV_per_atom": 0.51, "unenhanced_sommerfeld_coefficient_mJ_per_K2_per_mol_of_atoms": 1.2, "density_g_per_cm3": 8.67, "volume_Å3_per_atom": 22.73, "magnetic_order": "none", "dimensions_of_bonding": 3, "is_polar": true, "nearest_neighbours_Å": {"Rh–Pd": 2.72, "La–Rh": 2.85, "La–Pd": 3.0}, "neighbours": {"La1": "4 Rh at 2.85 Å, 6 Pd (2 at 3.21 and 4 at 3.44 Å) and 1 La at 3.68 Å", "La2": "8 Pd (4 at 3.00 and 4 at 3.22 Å), 2 Rh at 3.61 Å and 5 La (1 at 3.68, 2 at 3.87 and 2 at 3.96 Å)", "Rh": "3 Pd (1 at 2.72 and 2 at 2.73 Å) and 6 La (4 at 2.85 and 2 at 3.61 Å)", "Pd1": "1 Rh at 2.72 Å, 1 Pd at 2.79 Å (Rh–Pd–Pd 180°) and 8 La (4 at 3.22 and 4 at 3.44 Å)", "Pd2": "2 Rh at 2.73 Å, 1 Pd at 2.79 Å and 6 La (4 at 3.00 and 2 at 3.21 Å)"}, "shortest_distances_of_other_pairs_Å": {"Rh–Rh": 3.87}, "lowest_mixture_of_other_formulas": [{"formula": "La3Pd5", "space_group": "Fdd2", "share_of_atoms": 0.64, "formation_energy_eV_per_atom": -0.879, "structure_is_by_analogy": true}, {"formula": "LaRh", "space_group": "P6_3/mmc", "share_of_atoms": 0.24, "formation_energy_eV_per_atom": -0.812, "structure_is_from": "Alexandria"}, {"formula": "LaRh2", "space_group": "Fd-3m", "share_of_atoms": 0.12, "formation_energy_eV_per_atom": -0.731, "structure_is_from": "the Materials Project"}], "energy_above_that_mixture_meV_per_atom": 69}, "notes_on_the_results": {"notes": ["No lower state came from starting with parallel or opposed spins."]}, "run_times": {"relaxation_and_ground_state": ["The learned potential PET-MAD, first guess at the structure, which DFT may not use (5 atoms): 12 s on 4 vCPUs (Intel Xeon).", "r²SCAN single point, 11 runs: from 9 s (5 atoms, 270 k-points, light settings) to 46 s (10 atoms, 160 k-points, spin-polarised, light settings) on 4 vCPUs (AMD EPYC), summing to 3.7 min.", "r²SCAN single point, 2 runs (10 atoms, spin-polarised, light settings): 18 s (192 k-points) and 19 s (168 k-points) on 16 vCPUs (AMD EPYC).", "r²SCAN relaxation (5 atoms, 336 k-points, 6 steps): 27 s on 4 vCPUs (AMD EPYC).", "r²SCAN relaxation (5 atoms, 800 k-points, 4 steps): 13 s on 16 vCPUs (AMD EPYC).", "r²SCAN single point with band energies (5 atoms, 400 k-points, bands at 302 k-points): 32 s on 4 vCPUs (AMD EPYC).", "Together these used 33 vCPU-minutes."]}}